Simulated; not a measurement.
{"material": "amorphous SiO₂/largely crystalline HfO₂ with an oxide layer of 75% Lu and 25% Sr", "family": "dipole layers between amorphous silica and largely crystalline hafnia", "design": {"dopant": "Lu", "codopant": "Sr", "share": 25}, "added_cations_1e14_per_cm2": {"Lu": 5.44, "Sr": 1.81}, "method": "Learned potentials made this structure. NEP89 quenched the two films, and PET-MAD relaxed them, and then, with every mass set to 25 u, melted the middle of the stack at 5000 K, held it at 3200 K for 4.5 ps, cooled it to 1400 K in 9 ps and then to 100 K, and relaxed it. r²SCAN at 500 eV (PAW, Γ point, dipole correction) then relaxed it for up to 12 steps, towards 0.12 eV/Å. Atoms tagged 0 stayed where the potentials put them, and those tagged 2 moved as one body. The undoped stacks' and crystalline oxides' values were calculated beforehand in the DFT code, with the same PAW files. A threshold shift is the vacuum step of a blank, which is the same stack with a layer of HfO₂, less this stack's.", "check_against_measurements": "This method missed its check: for six elements, differences between mean shifts were 0.32 V off, where 0.25 was allowed and predicting no change gives 0.44. That supports a large change's direction, and not its size. The other quantities are unchecked. No measured shift was compared for Lu. Measured with Sr alone, in other stacks: the most negative of five caps of unknown dose (Kirsch et al., Applied Physics Letters, 2008), whose shifts were 0.25 to 0.6 V in size (Sivasubramani et al., VLSI Symposium 2007).", "limits": "There is no silicon channel, gate metal or fixed charge, and the layer was put at the interface by hand. The potentials have no explicit long-range electrostatics. PET-MAD's energies favour large dipoles more than r²SCAN's do, so it probably exaggerates differences between layers. The slab's free faces can set its gap. The melt's height is fixed by an assumed volume for each oxide, which the added thickness mostly repeats.", "note": "This is one small glass. Its step scatters from glass to glass by 0.6 to 1.2 V, depending on the layer, so only the mean of many is a prediction. A state's shares are as the DFT code divides it among the atoms, and another division would give other shares.", "zero_of_the_shifts": "The blank only adds HfO₂ to HfO₂, which should shift nothing, yet its vacuum step lies 0.26 ± 0.05 V from that of the stack with no layer, for an unknown cause. So the zero of these shifts is unsure by about that much, and those from the blank were mostly more negative than the measured ones.", "threshold_shift_of_all_cells_V": {"mean": -0.418, "standard_error": 0.079, "cells": 126, "mean_from_the_stack_with_no_layer": -0.154}, "r2SCAN": {"vacuum_step_hafnia_less_silica_eV": -1.306, "slab_gap_eV": 3.831, "highest_filled_state_shares": {"O": 0.93, "Si": 0.0, "Hf": 0.03, "Lu": 0.04, "Sr": 0.01}, "lowest_empty_state_shares": {"O": 0.44, "Si": 0.0, "Hf": 0.56, "Lu": 0.01, "Sr": 0.0}, "threshold_shift_V": -0.089, "largest_force_left_eV_per_angstrom": 0.118, "dopants": {"Lu": {"effective_coordination_number": 5.15, "oxygen_bond_angstrom": 2.218, "share_of_its_oxygens_on_Si": 0.52, "share_of_its_oxygens_on_Hf": 0.63}, "Sr": {"effective_coordination_number": 4.19, "oxygen_bond_angstrom": 2.569, "share_of_its_oxygens_on_Si": 0.22, "share_of_its_oxygens_on_Hf": 0.89}}, "Si_O_Si_bridges": 41, "oxygens_on_one_Si": 14, "O_O_bonds": 0}, "structure_from_the_learned_potentials": {"cell_angstrom": [10.5, 10.5, 29.0], "elements": "O O Si O Si O O O O O Si Si O O O O O O O Si O O Si O O O O O Si O O O O Si O Si O Si O O Si O O O Si O O O Si O Si Si Si Si Si O O O O O O O O O Si Si Si Si O Si O Si O O O Hf O O O O O O O Hf Hf O O O O O Hf Hf O O O O O O Hf Hf O O Hf O Hf O O Hf Hf O Hf Hf O O Hf O Hf O O Hf O O O O O O Hf O Hf O O Hf O O O Hf O Hf Hf O O Hf Hf O O O O Lu O O Lu O O O O O Sr Lu Sr Lu O Lu Lu", "tags": "1110110010000111110001001100101010111010100110110100000000110000011111112122121211122221112122111121111112211221122212222121222211221112112221121111111111111111111", "positions_angstrom": [[2.145, 1.102, 13.503], [10.215, 4.626, 9.502], [2.17, 0.539, 9.532], [2.556, 7.418, 8.687], [1.317, 0.155, 12.435], [7.429, 1.31, 13.057], [2.048, 0.667, 7.86], [3.734, 3.728, 5.926], [1.735, 9.512, 9.736], [0.396, 8.59, 7.642], [4.088, 7.032, 8.336], [5.14, 9.681, 6.807], [4.251, 5.845, 7.249], [2.111, 9.214, 12.316], [4.44, 1.399, 12.281], [4.856, 7.724, 16.918], [0.304, 7.268, 10.019], [2.84, 3.586, 13.254], [7.866, 5.01, 7.537], [4.957, 4.532, 6.611], [5.914, 10.472, 8.009], [8.143, 0.048, 9.38], [1.022, 4.642, 8.5], [4.654, 8.32, 7.546], [6.173, 1.583, 10.279], [6.563, 8.691, 10.121], [7.579, 8.41, 7.838], [7.849, 2.363, 8.276], [8.144, 2.58, 12.353], [9.134, 9.117, 5.765], [9.493, 2.834, 13.192], [1.551, 3.405, 7.588], [7.102, 4.487, 9.846], [1.189, 8.236, 8.99], [9.776, 6.024, 17.818], [10.383, 5.791, 10.649], [4.835, 8.727, 11.86], [7.139, 3.821, 8.356], [4.369, 3.522, 10.8], [9.204, 5.132, 5.394], [3.447, 2.082, 13.457], [6.347, 9.361, 5.732], [3.873, 10.435, 6.134], [2.21, 5.0, 9.502], [3.45, 8.378, 12.782], [7.524, 7.031, 5.651], [6.409, 6.444, 11.663], [1.378, 1.006, 10.97], [2.306, 0.413, 6.276], [3.673, 1.07, 9.78], [7.704, 5.474, 5.989], [7.001, 9.549, 8.832], [0.225, 5.644, 5.782], [2.143, 3.384, 6.046], [7.676, 8.526, 6.212], [5.615, 3.677, 7.827], [6.231, 4.824, 5.582], [2.024, 1.841, 5.543], [4.748, 6.793, 9.806], [8.615, 2.224, 10.833], [0.423, 7.21, 5.326], [0.58, 5.734, 7.375], [1.295, 9.807, 5.61], [1.266, 4.502, 5.217], [0.193, 8.676, 6.05], [5.618, 7.652, 10.894], [7.417, 5.206, 11.248], [7.698, 1.562, 9.7], [8.877, 5.96, 11.32], [10.124, 9.377, 16.934], [4.474, 1.858, 14.72], [4.656, 1.98, 10.717], [9.264, 6.9, 21.948], [7.193, 0.582, 15.531], [7.515, 9.653, 23.722], [5.767, 8.364, 23.342], [3.951, 3.236, 19.735], [2.269, 4.38, 21.758], [9.847, 8.94, 18.476], [4.019, 1.97, 23.781], [10.422, 5.805, 14.795], [3.756, 6.016, 20.114], [6.78, 8.598, 14.306], [9.271, 3.122, 23.346], [0.516, 0.536, 22.248], [5.772, 4.372, 21.762], [0.52, 1.97, 23.775], [4.928, 5.158, 17.915], [7.403, 3.695, 19.464], [0.247, 2.667, 15.312], [9.265, 8.365, 23.341], [9.402, 7.227, 19.334], [4.012, 9.655, 23.716], [7.516, 7.213, 23.769], [6.712, 3.542, 16.244], [7.082, 6.686, 16.94], [4.084, 0.705, 20.161], [7.522, 6.424, 19.715], [7.516, 5.781, 22.242], [4.766, 9.977, 18.618], [5.659, 1.524, 18.253], [1.427, 3.558, 19.13], [5.729, 6.939, 18.712], [2.808, 9.282, 18.383], [2.545, 7.758, 19.768], [4.014, 7.215, 23.768], [4.016, 4.41, 23.714], [2.333, 1.858, 19.704], [1.044, 6.249, 16.402], [0.512, 9.656, 23.713], [4.015, 5.784, 22.242], [6.745, 8.717, 16.355], [2.218, 6.617, 18.182], [7.52, 1.968, 23.783], [4.017, 0.536, 22.254], [0.518, 4.411, 23.71], [3.056, 4.773, 18.647], [5.77, 9.623, 21.764], [2.267, 6.903, 21.944], [5.771, 3.119, 23.349], [2.269, 1.651, 21.96], [7.582, 1.252, 20.199], [5.766, 6.897, 21.952], [9.459, 2.946, 18.031], [2.264, 9.626, 21.758], [9.269, 4.376, 21.759], [2.269, 3.122, 23.344], [5.77, 1.648, 21.967], [5.831, 1.776, 16.269], [0.382, 1.293, 20.132], [9.267, 1.651, 21.962], [7.518, 0.534, 22.255], [0.6, 6.85, 20.238], [4.953, 10.196, 16.539], [0.825, 8.428, 16.307], [2.265, 8.367, 23.338], [4.565, 8.262, 19.764], [5.844, 2.551, 19.949], [0.516, 5.786, 22.236], [7.521, 4.409, 23.717], [9.26, 9.626, 21.762], [9.111, 2.478, 19.942], [0.79, 2.579, 17.189], [0.517, 7.215, 23.764], [1.879, 4.361, 16.765], [2.7, 6.748, 15.476], [6.578, 8.993, 18.409], [7.919, 4.715, 17.59], [0.824, 5.278, 11.876], [3.365, 6.796, 12.567], [0.624, 4.099, 13.754], [10.384, 10.363, 13.172], [10.347, 0.464, 16.628], [8.822, 8.932, 16.034], [3.909, 9.118, 14.158], [2.346, 1.474, 17.784], [4.914, 5.683, 15.524], [9.341, 1.115, 14.676], [9.307, 7.873, 13.877], [5.832, 10.357, 13.644], [7.318, 4.015, 12.356], [3.096, 8.739, 16.18], [3.032, 5.032, 11.391]]}, "structure_after_r2SCAN": {"cell_angstrom": [10.5, 10.5, 29.0], "elements": "O O Si O Si O O O O O Si Si O O O O O O O Si O O Si O O O O O Si O O O O Si O Si O Si O O Si O O O Si O O O Si O Si Si Si Si Si O O O O O O O O O Si Si Si Si O Si O Si O O O Hf O O O O O O O Hf Hf O O O O O Hf Hf O O O O O O Hf Hf O O Hf O Hf O O Hf Hf O Hf Hf O O Hf O Hf O O Hf O O O O O O Hf O Hf O O Hf O O O Hf O Hf Hf O O Hf Hf O O O O Lu O O Lu O O O O O Sr Lu Sr Lu O Lu Lu", "tags": "1110110010000111110001001100101010111010100110110100000000110000011111112122121211122221112122111121111112211221122212222121222211221112112221121111111111111111111", "positions_angstrom": [[2.301, 1.134, 13.508], [10.219, 4.624, 9.495], [2.22, 0.532, 9.516], [2.556, 7.418, 8.687], [1.448, 0.236, 12.417], [7.392, 1.394, 13.047], [2.048, 0.667, 7.86], [3.734, 3.728, 5.926], [1.707, 9.526, 9.736], [0.396, 8.59, 7.642], [4.088, 7.032, 8.336], [5.14, 9.681, 6.807], [4.251, 5.845, 7.249], [2.143, 9.244, 12.302], [4.491, 1.432, 12.227], [5.227, 8.05, 16.891], [0.267, 7.298, 9.991], [2.878, 3.638, 13.104], [7.866, 5.01, 7.537], [4.957, 4.532, 6.611], [5.914, 10.472, 8.009], [8.16, 0.042, 9.372], [1.022, 4.642, 8.5], [4.654, 8.32, 7.546], [6.213, 1.573, 10.25], [6.63, 8.644, 10.106], [7.579, 8.41, 7.838], [7.849, 2.363, 8.276], [8.174, 2.615, 12.367], [9.134, 9.117, 5.765], [9.526, 2.913, 13.202], [1.551, 3.405, 7.588], [7.113, 4.503, 9.84], [1.189, 8.236, 8.99], [10.182, 6.256, 17.68], [10.376, 5.819, 10.606], [4.816, 8.754, 11.714], [7.139, 3.821, 8.356], [4.397, 3.51, 10.681], [9.204, 5.132, 5.394], [3.557, 2.184, 13.395], [6.347, 9.361, 5.732], [3.873, 10.435, 6.134], [2.234, 5.014, 9.452], [3.505, 8.419, 12.696], [7.524, 7.031, 5.651], [6.404, 6.443, 11.664], [1.493, 1.064, 10.956], [2.306, 0.413, 6.276], [3.744, 1.012, 9.728], [7.704, 5.474, 5.989], [7.001, 9.549, 8.832], [0.225, 5.644, 5.782], [2.143, 3.384, 6.046], [7.676, 8.526, 6.212], [5.615, 3.677, 7.827], [6.231, 4.824, 5.582], [2.024, 1.841, 5.543], [4.769, 6.759, 9.786], [8.647, 2.234, 10.843], [0.423, 7.21, 5.326], [0.58, 5.734, 7.375], [1.295, 9.807, 5.61], [1.266, 4.502, 5.217], [0.193, 8.676, 6.05], [5.638, 7.644, 10.856], [7.43, 5.221, 11.236], [7.738, 1.561, 9.704], [8.886, 5.982, 11.297], [10.541, 9.596, 16.777], [4.654, 2.114, 14.617], [4.697, 1.966, 10.658], [9.726, 7.206, 21.713], [7.621, 0.858, 15.593], [7.976, 9.959, 23.486], [6.229, 8.67, 23.106], [4.407, 3.558, 19.543], [2.731, 4.686, 21.523], [10.166, 9.159, 18.29], [4.48, 2.276, 23.545], [10.699, 5.993, 14.694], [4.263, 6.341, 19.857], [6.982, 8.762, 14.272], [9.733, 3.428, 23.111], [0.978, 0.842, 22.012], [6.234, 4.678, 21.526], [0.982, 2.276, 23.54], [5.389, 5.443, 17.693], [7.831, 3.974, 19.228], [0.569, 2.821, 15.187], [9.727, 8.671, 23.105], [9.803, 7.46, 19.188], [4.474, 9.96, 23.48], [7.978, 7.519, 23.533], [7.109, 3.857, 15.996], [7.521, 7.036, 16.843], [4.562, 1.02, 19.93], [7.926, 6.71, 19.603], [7.978, 6.087, 22.006], [5.11, 10.28, 18.348], [6.017, 1.831, 17.984], [1.876, 3.85, 18.937], [6.089, 7.244, 18.617], [3.134, 9.586, 18.205], [2.946, 8.059, 19.561], [4.475, 7.521, 23.532], [4.478, 4.716, 23.478], [2.8, 2.177, 19.507], [1.416, 6.414, 16.239], [0.974, 9.962, 23.477], [4.477, 6.089, 22.006], [7.211, 9.05, 16.27], [2.631, 6.884, 17.984], [7.982, 2.274, 23.547], [4.479, 0.842, 22.018], [0.98, 4.717, 23.474], [3.519, 5.06, 18.41], [6.232, 9.929, 21.528], [2.729, 7.209, 21.708], [6.233, 3.424, 23.113], [2.731, 1.956, 21.724], [8.026, 1.548, 19.961], [6.228, 7.203, 21.716], [9.892, 3.238, 17.81], [2.726, 9.932, 21.522], [9.731, 4.681, 21.523], [2.731, 3.428, 23.109], [6.231, 1.953, 21.731], [6.2, 2.121, 16.038], [0.837, 1.593, 19.897], [9.729, 1.957, 21.727], [7.98, 0.84, 22.019], [1.044, 7.12, 20.031], [5.338, 10.441, 16.179], [1.188, 8.597, 16.163], [2.727, 8.673, 23.102], [4.929, 8.638, 19.598], [6.28, 2.818, 19.708], [0.977, 6.091, 22.001], [7.983, 4.715, 23.481], [9.722, 9.932, 21.526], [9.557, 2.773, 19.708], [1.231, 2.793, 17.017], [0.979, 7.521, 23.528], [2.277, 4.573, 16.575], [3.094, 6.924, 15.35], [6.94, 9.367, 18.268], [8.31, 5.014, 17.382], [0.882, 5.37, 11.789], [3.404, 6.838, 12.51], [0.708, 4.222, 13.635], [10.504, 10.47, 13.122], [10.836, 0.673, 16.558], [9.255, 9.29, 15.783], [4.042, 9.19, 14.024], [2.862, 1.771, 17.596], [5.419, 6.123, 15.31], [9.635, 1.222, 14.71], [9.644, 8.077, 13.676], [5.851, 10.474, 13.75], [7.34, 4.052, 12.356], [3.415, 8.895, 16.078], [3.118, 5.063, 11.309]]}, "run_times": ["melt and quench of 2 cells with the learned potential PET-MAD, 64 runs (163 atoms): 2,035 to 5,457 s each on 4 vCPUs (AMD EPYC, Intel Xeon).", "r²SCAN relaxation, 127 runs (163 atoms): 138 to 1,285 s each on 16 vCPUs (AMD EPYC, Intel Xeon).", "HSE06 single point, 4 runs (163 atoms): 678 to 1,212 s each on 16 vCPUs (Intel Xeon)."]}